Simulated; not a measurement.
{"formula": "Ca2Ru3RhSi4", "space_group": "P-4m2", "property": "Mössbauer parameters", "of": {"nucleus": "99Ru"}, "method": {"name": "r²SCAN", "program": "dft", "known_error": "In our tests its isomer shifts missed 11 measured ones by 0.06 mm/s on average, of a range of 1.9."}, "notes": ["The parameters are for atoms at rest. Velocities are for the γ ray of 89.4 keV. The coupling is eQVzz, for the excited level's tabulated quadrupole moment Q of +231 mb (Stone, IAEA, INDC(NDS)-0833, 2021). A site's number counts its element's sites in the structure's order.", "The isomer shift is against Ru metal, from the density at the nucleus by a straight line that is fitted to the measured shifts of 11 sites. Four of those are complex ions, which we calculated in salts of our own choice. We haven't compared this nucleus's calculated couplings with measured ones."], "structure": {"cell": {"a": 4.165, "c": 9.682}, "sites": [["Ca", "2g", 0, 0.5, 0.2481], ["Ru", "1a", 0, 0, 0], ["Ru", "1b", 0.5, 0.5, 0], ["Ru", "1c", 0.5, 0.5, 0.5], ["Rh", "1d", 0, 0, 0.5], ["Si", "2g", 0, 0.5, 0.6176], ["Si", "2g", 0, 0.5, 0.8858]], "relaxed_in": "r²SCAN", "starting_structure": "a guess, made by putting other elements into another crystal's structure, and relaxing or resizing it with learned potentials"}, "values": {"sites": {"Ru1": {"isomer_shift_mm_per_s": -0.3, "quadrupole_coupling_mm_per_s": 0.75, "Vzz_1e21_V_per_m2": 9.66, "asymmetry": 0, "Vzz_axis": "along c"}, "Ru2": {"isomer_shift_mm_per_s": -0.3, "quadrupole_coupling_mm_per_s": 0.73, "Vzz_1e21_V_per_m2": 9.38, "asymmetry": 0, "Vzz_axis": "along c"}, "Ru3": {"isomer_shift_mm_per_s": -0.33, "quadrupole_coupling_mm_per_s": 0.29, "Vzz_1e21_V_per_m2": 3.8, "asymmetry": 0, "Vzz_axis": "along c"}}, "mean_isomer_shift_mm_per_s": -0.31}, "ground_state": {"method": "r²SCAN", "program": "dft", "energy_above_hull_meV_per_atom": 3, "magnetic_order": "none"}, "notes_on_the_results": {"notes": ["By Löwdin's projections, Ru1's d orbitals hold 7.60 electrons, and dxy + dx²−y² − (dxz + dyz)/2 − dz² is −0.19, with z along the axis of Vzz; Ru2's d orbitals hold 7.60 electrons, and dxy + dx²−y² − (dxz + dyz)/2 − dz² is −0.21, with z along the axis of Vzz; Ru3's d orbitals hold 7.59 electrons, and dxy + dx²−y² − (dxz + dyz)/2 − dz² is −0.26, with z along the axis of Vzz. These counts move charge from anions to cations, so they compare only between sites with like neighbours, and to about 0.03 electron. A positive imbalance makes Vzz more positive, but uneven p orbitals, which aren't counted, often outweigh it."]}, "run_times": {"this_property": ["r²SCAN single point with electric field gradients (10 atoms, 2,352 k-points): 20 s on 16 vCPUs (AMD EPYC).", "r²SCAN single point with electric field gradients (10 atoms, 1,152 k-points): 37 s on 4 vCPUs (AMD EPYC).", "r²SCAN single point (10 atoms, 576 k-points): 40 s on 4 vCPUs (AMD EPYC).", "Together these used 10 vCPU-minutes."]}}